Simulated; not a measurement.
{"formula": "Rb3CuCd2F9", "space_group": "C2/m", "property": "magnetic ordering temperature, exchange couplings and magnons", "method": {"name": "r²SCAN+U (U = 3 eV on Cu) fit to collinear orders' energies, with a classical Monte Carlo", "program": "The DFT code and UppASD 6.0.2", "known_error": "Our tests had too few crystals with such spins to give its error."}, "notes": ["These values belong to the calculated collinear order, which may well not be the real one, and another order would have others.", "The couplings are from the energies of collinear orders, with the relaxed crystal held. 11 runs were made, in cells of up to 60 atoms. The k-meshes have 12 to 18 points.", "The Curie–Weiss temperature is much rougher than an ordering temperature, and can have the wrong sign where couplings compete.", "With the same couplings, quantum spins S would have mean-field and Curie–Weiss temperatures (S + 1)/S times as large as these classical ones.", "With a U the couplings and magnons may still be too strong. Classical spins order too low, which can hide that in the temperature.", "The remaining notes are on the crystal's structure and ground state.", "In our tests on five chlorides and bromides, the gap in r²SCAN with a U was up to 1.5 eV too narrow. We have tested no fluoride, whose gap may be several eV too narrow.", "r²SCAN+U can choose the wrong magnetic order, or give one to a crystal that really has none.", "With a U, an order of the d orbitals can distort a crystal far more than it really does."], "caution": "Some of these results are doubtful; see the notes after them.", "structure": {"cell": {"a": 10.458, "b": 6.125, "c": 7.459, "beta": 91.36}, "sites": [["Rb", "2a", 0, 0, 0], ["Rb", "4i", 0.3367, 0, 0.3326], ["Cu", "2c", 0, 0, 0.5], ["Cd", "4i", 0.3301, 0, 0.821], ["F", "2b", 0, 0.5, 0], ["F", "4e", 0.25, 0.25, 0], ["F", "4i", 0.145, 0, 0.6594], ["F", "8j", 0.0872, 0.2422, 0.3461]], "relaxed_in": "r²SCAN+U (U = 3 eV on Cu)", "starting_structure": "a calculated one from the Alexandria database"}, "values": {"neel_temperature_K": null}, "ground_state": {"method": "r²SCAN+U", "program": "dft", "energy_above_hull_meV_per_atom": 7, "magnetic_order": "antiferromagnetic"}, "notes_on_the_results": {"notes": ["Without a U, this fit gave KCuF₃ five times its measured temperature, so with spins on Cu none of the figures below is given as a value.", "They are fitted to E = −Σ J e·e over pairs of unit vectors, so a positive J favours parallel spins. There are 3 couplings, out to 7.5 Å, which take in those of longer bonds. The fit misses the energies by 0.03 meV per spin, where those energies span 1.3 meV per spin. So large a misfit could hide weak couplings that matter, so the results are rough. The spins are Cu 1.0 μB, by the orders' net moments.", "The chief couplings in meV, each with the first atom's number of such neighbours and how their spins lie: Cu–Cu −0.32 (4 at 6.06 Å, opposed), −0.17 (2 at 6.13 Å, parallel), −0.03 (2 at 7.46 Å, parallel).", "All of one atom's couplings add up to: Cu +0.89 meV. In such a sum each counts as positive where it favours this order. In the model, parallel spins lie 1.3 meV per spin above this order, with the structure held.", "Cooled in UppASD, the model ends in a spiral or canted state, 0.05 meV per spin below this order. That gain is 10.9% of the cooled state's energy. In that state the Cu–Cu pairs at 6.06 Å that are opposed in this order have a mean cosine of −0.91, and the Cu–Cu pairs at 6.13 Å that are parallel in this order have a mean cosine of +0.67. The gain is under twice what the fit misses its own energies by, so it doesn't show which state is really lower.", "In a classical Monte Carlo (UppASD) the cooled state orders at 1.6 K, against 3.8 K in mean field. That state isn't the collinear order that was calculated. The Curie–Weiss temperature is −6.5 K for these classical spins.", "The remaining notes are on the crystal's structure and ground state.", "The crystal's relaxation began in space group P-3m1 with 15 atoms in the primitive cell, and didn't keep that symmetry."]}, "run_times": {"this_property": ["r²SCAN+U single point, 11 runs (spin-polarised): from 13 s (30 atoms, 18 k-points) to 51 s (60 atoms, 12 k-points) on 16 vCPUs (Intel Xeon), summing to 5.4 min.", "UppASD, classical Heisenberg Monte Carlo temperature scan with the model's ground state (2 spins and 8 couplings per cell, supercells of some thousands of spins): 59 s on 16 vCPUs (AMD EPYC).", "Together these used 1.7 vCPU-hours."]}}